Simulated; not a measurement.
{"formula": "SnP2O6", "space_group": "P2_1/c", "property": "surface energy and band edges", "of": {"face": "(1 1 0)", "termination": "O, with O at 0.64 Å, P at 1.43 Å, 3 O at 1.62 Å, PO at 1.96 Å, SnO at 2.33 Å, PO at 2.56 Å and P at 2.98 Å beneath it as cut"}, "method": {"name": "r²SCAN+rVV10 on a slab, with HSE06 for the band edges that are marked so", "program": "dft", "known_error": "In our tests on ten faces, ionisation energies were on average 0.4 eV off in HSE06 and 0.8 in r²SCAN, and up to 1.1 and 1.7 too low (MgO), and seven faces' affinities 0.3 and 0.4 eV off on average, and up to 0.9 and 1.2; the surface energy is untested."}, "notes": ["The band edges are the crystal's own, and leave out the face's states in the gap.", "Layers, chains or molecules can stay where the learned potential left them, with forces under the limit, so the outer atoms' moves are unsure.", "The cut isn't flat, but goes round some atoms.", "The cut breaks 3.9 Sn–O (2.17 to 2.39 Å) bonds per nm², for the two new faces together.", "The slab is bare and stoichiometric. A learned potential (PET-OMat) chose its cut and starting positions, from which r²SCAN+rVV10 relaxed it, with its middle held. A reconstruction may have been missed.", "The values leave out spin–orbit coupling.", "The remaining notes are on the crystal's structure and ground state.", "The gap in r²SCAN+rVV10 is typically 20 to 30% too narrow, by our tests."], "caution": "Some of these results are doubtful; see the notes after them.", "values": {"surface_energy_J_per_m2": 0.36, "ionisation_energy_eV": 7.63, "electron_affinity_eV": 2.89, "ionisation_energy_hse06_eV": 8.07, "electron_affinity_hse06_eV": 2.53, "gap_at_face_eV": 4.13, "empty_surface_states_below_conduction_bottom_eV": 0.61, "tensile_surface_stress_averaged_over_directions_N_per_m": 0.3, "outer_atoms_move_out_from_slab_middle_A": {"O": -0.15}}, "structure": {"cell": {"a": 5.459, "b": 12.865, "c": 7.387, "beta": 93.21}, "sites": [["Sn", "4e", 0.1204, 0.0637, 0.2295], ["P", "4e", 0.37, 0.6412, 0.9828], ["P", "4e", 0.4668, 0.6463, 0.6013], ["O", "4e", 0.1405, 0.5857, 0.9231], ["O", "4e", 0.2989, 0.555, 0.5744], ["O", "4e", 0.2986, 0.1521, -0.0101], ["O", "4e", 0.2963, 0.7445, 0.5445], ["O", "4e", 0.4717, 0.0935, 0.3673], ["O", "4e", 0.466, 0.162, 0.6865]], "relaxed_in": "r²SCAN+rVV10", "starting_structure": "a calculated one from the Alexandria database", "slab": {"atoms": 144, "thickness_A": 20.1, "surface_cell": {"a": 7.39, "b": 13.98, "gamma": 88.7}}}, "ground_state": {"method": "r²SCAN+rVV10", "program": "dft", "energy_above_hull_meV_per_atom": 21, "magnetic_order": "none"}, "notes_on_the_results": {"notes": ["Relaxing moves Sn atoms by up to 1.1 Å, so the values are of a face that has rearranged, and may no longer end as it was cut."]}, "run_times": {"this_property": ["The learned potential PET-OMat, first guess at the structure, which DFT may not use (36 atoms): 17 s on 4 vCPUs (Intel Xeon).", "The learned potential PET-OMat, screening and relaxations of candidate slabs, 3 runs: from 5.2 min (at most 128 atoms, 1 face) to 9.4 min (at most 128 atoms, 12 faces) on 16 vCPUs, summing to 23 min.", "r²SCAN+rVV10 relaxation in a fixed cell, 4 runs (6 k-points, cell with vacuum): from 22 s (72 atoms, 6 steps) to 3.0 min (144 atoms, 7 steps) on 16 vCPUs, summing to 6.6 min.", "r²SCAN+rVV10 single point, 8 runs: from 12 s (36 atoms, 30 k-points) to 1.8 min (108 atoms, 6 k-points, cell with vacuum) on 16 vCPUs (Intel Xeon), summing to 6.2 min.", "r²SCAN+rVV10 single point with band energies, 3 runs: from 6 s (36 atoms, 18 k-points, bands at 1 k-point) to 4.0 min (144 atoms, 6 k-points, bands at 17 k-points, cell with vacuum) on 16 vCPUs, summing to 5.1 min.", "r²SCAN+rVV10 single point with band energies (36 atoms, 12 k-points, bands at 1 k-point): 14 s on 4 vCPUs (Intel Xeon).", "HSE06 single point with band energies (36 atoms, 12 k-points, bands at 3 k-points): 25 s on 16 vCPUs (Intel Xeon).", "HSE06 single point, 2 runs (2 k-points, cell with vacuum): 50 s (72 atoms) and 2.5 min (108 atoms) on 16 vCPUs (Intel Xeon).", "Together these used 12 vCPU-hours.", "These runs were for 2 cuts of its faces together."]}}